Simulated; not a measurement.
{"film": "amorphous In–Zn oxide (In:Zn = 1:1)", "defect": "one added H", "method": "Plane-wave PAW DFT in VASP 6.6.1, with the potentials In_d, Ga_d_GW, Zn, O and H, at 450 eV, in a periodic amorphous cell of about 72 metal atoms, made self-consistent at the one k-point (¼, ¼, ¼). Each run begins with a rough one in PBEsol, which in a charged cell gives a BRMIX warning, as it starts from neutral atoms. Every run is a single point at a structure that r²SCAN relaxed in our DFT code, in a cell that a learned potential had quenched. A defect's structure is a minimum from a search about one site. It needn't be the lowest there, nor its charge the stable one. The cell has one defect for about 100 O, and a uniform background cancels any charge. Its O are matched to the perfect film's by the least movement, which also names any vacant site, and a distance from the defect is from the nearest of that site and its H. r²SCAN and LAK are meta-GGAs, and HSE06 is a screened hybrid. A quadrupole coupling, as NMR sees it, is C_Q = eQV_zz/h, where V_zz is the largest principal value in size of the electric field gradient at the nucleus, with the atoms at rest and no spin. η is that tensor's asymmetry, from 0 to 1, and near 1 the sign of C_Q means little. Q is 2.85783 for ²H, −25.58 for ¹⁷O, 772 for ¹¹⁵In, 107 for ⁷¹Ga and 122 for ⁶⁷Zn, in mb (Pyykkö, Mol. Phys. 116, 1328, 2018), the last good to 8%. The cores are frozen, so their polarisation is left out. The atoms described are any H, any hydroxyl's O, the nearest metal to any H on metal and, where electrons are trapped, the nearby metal or pair of metals whose spheres gain most s electrons in r²SCAN. Beside an H, those must also match the metals that hold the electrons in our DFT code. If that leaves no O or no metal, the most changed one is added, which is that within 4 Å whose 1s level the defect moves most, up or down. In, Ga and Zn count as bonded to O within 2.65, 2.35 and 2.5 Å, and to H within 2.45, 2.2 and 2.25, and H to O within 1.3.", "film's_making": "The film is modelled by 7 cubic, periodic and stoichiometric cells of 162 atoms, with no surface and no hydrogen of their own. A learned potential cooled each from a melt, at 10 K/ps from 1,900 to 700 K, at no pressure. 5 more of this film's cells were dropped for beginning to crystallise. r²SCAN relaxed the cells to zero pressure, though a cube keeps a shear stress of about 1 GPa, and aged them: it put a vacancy (neutral, and +2) or a proton at each O, or a hydride beside each metal atom, relaxed, undid that and relaxed again, and kept any form that was over 0.04 eV lower with no O–O or metal–metal bond. A wider search can still find lower ones. A sputtered or ALD film isn't made so, and its structure may differ.", "known_errors": "Against PySCF's r²SCAN with all electrons in 11 small molecules, the gradients at In, Ga and Zn were on average 10 to 12% too small with the usual potentials, and 2 to 4% with semicore ones, which free the next s and p shells. With either they were about 4% too small at O, and 3% too large at H. In four cells of amorphous InGaZnO₄, semicore potentials raised In's by 10%, Ga's by 9% and Zn's by 4%. No value here is corrected for that. In five defects' cells with the usual potentials, a cutoff of 600 eV or four k-points moved an element's in r²SCAN by under 1% on average. No larger cell was tried, and no second code has repeated a film.", "lab_check": "Against seven measured couplings of Zn, Ga and O in crystalline oxides and hydroxides, r²SCAN's median miss was 20%, which misses our bar of 15%, LAK's 20% and HSE06's 18%. r²SCAN's were 20 to 26% too small at three Ga, 43% at the one Zn, and up to 17% too large at three O. With semicore potentials, which we tried afterwards, its median miss was 18%. We found none at In or H, or in a film.", "series": "Quadrupole couplings: added H atoms in amorphous In–Zn oxide (In:Zn = 1:1)", "cell": {"name": "cell 7, site 147", "atoms_with_no_defect": "In36 Zn36 O90", "side_Å": 12.81, "film's_density_g/cm³": 6.32}, "charge": "−1", "hydrogen_is": "a hydroxyl", "atoms_within_4_Å_of_the_defect_or_described_below,_by_their_numbers_in_this_cell,_xyz_in_Å": "H 162: 0.00 0.00 0.00; O 79: -0.18 0.19 -0.94; O 147: -0.29 -0.92 1.73; Zn 60: -2.24 0.27 -0.89; Zn 38: -0.02 -1.56 -1.92; O 73: -1.99 1.50 0.92; Zn 71: 2.54 1.08 0.15; Zn 52: -2.09 -0.29 1.82; Zn 37: 0.16 -2.61 1.06; O 106: 1.43 1.76 1.74; In 32: 0.87 2.32 -1.65; O 81: 1.03 -2.70 -0.80; Zn 50: -0.48 2.60 1.56; In 2: 1.27 -0.08 2.80; O 116: 2.99 -0.53 1.16; O 80: -1.94 -1.37 -2.32; O 110: -3.30 -0.97 0.40; Zn 64: 2.73 -2.19 0.25; O 119: -0.35 3.66 -0.12; O 92: -0.64 2.14 -3.09", "about_this_form": ["A wider search in r²SCAN has since found a lower form at this site and charge.", "In r²SCAN this form's highest filled level lies over the conduction edge or within 0.3 eV of it, so in a larger cell the band may take its electrons.", "Its H is bonded as at charge +1, and metals nearby trap the two further electrons. Except in Ga-rich films with no In, such forms nearly always lie over their site's form at +1 in HSE06, even with the Fermi level at the conduction edge."], "nuclei": [{"nucleus": "²H of atom 162", "is": "a hydroxyl's H", "neighbours_(and_how_many_O_each_metal_has)": "nearest O at 0.978 and 1.99 Å; its O has Zn at 2.01 Å (4 O), Zn at 2.07 Å (5 O), In at 2.48 Å (5 O)", "C_Q_MHz": {"r²SCAN": 0.258, "LAK": 0.258, "HSE06": 0.26}, "η": {"r²SCAN": 0.01, "LAK": 0.01, "HSE06": 0.01}}, {"nucleus": "¹⁷O of atom 79", "is": "a hydroxyl's O", "neighbours_(and_how_many_O_each_metal_has)": "Zn at 2.01 Å (4 O), Zn at 2.07 Å (5 O), In at 2.48 Å (5 O); H at 0.978 Å", "from_the_defect_Å": 0.98, "in_the_perfect_film": "Zn at 1.93 Å (4 O), Zn at 1.96 Å (4 O), In at 2.07 Å (5 O)", "moved_from_there_Å": 1.4, "in_the_perfect_film_in_r²SCAN": {"C_Q_MHz": 5.27, "η": 0.7}, "C_Q_MHz": {"r²SCAN": -5.39, "LAK": -5.8, "HSE06": -5.54}, "η": {"r²SCAN": 0.09, "LAK": 0.13, "HSE06": 0.15}}, {"nucleus": "¹¹⁵In of atom 32", "is": "a metal with a share of the trapped electrons", "neighbours": "O at 2.09, 2.38, 2.38, 2.39 and 2.48 Å; nearest metal Zn at 2.75 Å", "from_the_defect_Å": 2.98, "in_the_perfect_film": "O at 2.07, 2.07, 2.13, 2.26 and 2.28 Å; nearest metal Zn at 3.06 Å", "moved_from_there_Å": 0.4, "s_electrons_gained_in_r²SCAN": 0.15, "in_the_perfect_film_in_r²SCAN": {"C_Q_MHz": 162, "η": 0.97}, "C_Q_MHz": {"r²SCAN": -353, "LAK": -365, "HSE06": -382}, "η": {"r²SCAN": 0.04, "LAK": 0.04, "HSE06": 0.04}}, {"nucleus": "⁶⁷Zn of atom 71", "is": "a metal with a share of the trapped electrons", "neighbours": "O at 1.95, 1.98 and 2.06 Å; nearest metal In at 2.75 Å", "from_the_defect_Å": 2.77, "in_the_perfect_film": "O at 1.93, 1.94, 1.94 and 2.08 Å; nearest metal In at 3.09 Å", "moved_from_there_Å": 0.27, "s_electrons_gained_in_r²SCAN": 0.05, "in_the_perfect_film_in_r²SCAN": {"C_Q_MHz": 21.6, "η": 0.42}, "C_Q_MHz": {"r²SCAN": 28.8, "LAK": 29.4, "HSE06": 29.6}, "η": {"r²SCAN": 0.14, "LAK": 0.14, "HSE06": 0.14}}], "other_atoms_within_4_Å": {"columns": "the atom (and its neighbours), its distance from the defect in Å, C_Q in MHz in the perfect film in r²SCAN, the same here in r²SCAN, LAK and HSE06, and η here in r²SCAN", "rows": ["O 147 (InZn2) 1.98 5.16 4.30 3.98 4.52 0.42", "Zn 60 (5 O, was 4 O) 2.43 -22.4 -5.4 -5.6 -5.8 0.71", "Zn 38 (4 O) 2.47 24.7 24.7 25.1 25.0 0.87", "O 73 (InZn3) 2.65 2.60 -2.12 -2.07 2.13 0.96", "Zn 52 (4 O) 2.79 -19.6 -16.2 -16.6 -17.0 0.47", "Zn 37 (4 O) 2.82 25.6 26.0 26.5 26.5 0.65", "O 106 (In2Zn2) 2.86 -1.08 -1.04 -1.07 -1.26 0.21", "O 81 (InZn3) 2.99 -2.66 -2.57 -2.49 -2.70 0.86", "Zn 50 (4 O) 3.06 -15.5 -16.1 -16.4 -16.7 0.79", "In 2 (5 O) 3.08 -182 -175 -174 -183 0.80", "O 116 (In2Zn2) 3.25 2.55 2.48 2.39 2.56 0.89", "O 80 (In2Zn2, was InZn2) 3.32 3.50 2.37 2.36 -2.56 0.99", "O 110 (Zn4) 3.46 -2.15 2.14 2.04 2.18 0.83", "Zn 64 (4 O) 3.51 26.2 26.1 26.5 26.5 0.81", "O 119 (In3Zn) 3.68 2.20 -2.28 -2.12 -2.41 0.48", "O 92 (InZn2, was In2Zn2) 3.81 -2.17 2.79 2.46 2.98 0.92"]}, "run_times": ["r²SCAN ground state, with core levels and field gradients, in VASP, 2 runs (162 to 163 atoms): 339 to 746 s each on 16 vCPUs (AMD EPYC).", "LAK ground state, with core levels and field gradients, in VASP (163 atoms): 554 s on 16 vCPUs (Intel Xeon).", "HSE06 ground state, with core levels and field gradients, in VASP (163 atoms): 2,504 s on 16 vCPUs (Intel Xeon)."]}